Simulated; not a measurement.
{"formula": "CrIrPt", "space_group": "I4mm", "property": "magnetocrystalline anisotropy and orbital moments", "method": {"name": "r²SCAN with spin–orbit coupling, in the projected form, by second variation, summed by tetrahedra", "program": "dft", "known_error": "On 20 ferromagnetic metals in our tests, given their measured structures and orders, it had the measured easy direction for 16 and the anisotropy constant within a factor of two for 10, but another order can reverse its sign. r²SCAN has no unique form for spins that can tilt. On 60 random magnets with small cells, in the DFT code but with smearing, older PAW data and coarser k-meshes, the spin–orbit part in its multicollinear form, which we trust less, differed from the projected form's by a median of 21%, and had the other sign for 6. In the projected form, second variation came within 10% of self-consistent runs for 56 of the 58 of those that had both."}, "notes": ["In the calculated order, spins are opposed in all of the Cr–Cr pairs at 2.71 Å and in none at 3.84 Å. The real crystal's pattern can be another.", "With so heavy an element, second variation can be a third off a self-consistent result.", "The anisotropy is for 0 K, and includes the dipolar energy. We haven't tested the orbital moments against measurements.", "The remaining notes are on the crystal's structure and ground state.", "r²SCAN puts the magnetic metals Cr, Fe and Co too low in energy beside many of their compounds, so one that has been made can seem unstable, most of all where that element is among its competing phases.", "r²SCAN can give a metal moments that are too large, or that the real one lacks, and can choose the wrong order."], "structure": {"cell": {"a": 2.714, "c": 11.458}, "sites": [["Cr", "2a", 0, 0, 0], ["Ir", "2a", 0, 0, 0.3461], ["Pt", "2a", 0, 0, 0.6644]], "relaxed_in": "r²SCAN", "starting_structure": "a calculated one from the Alexandria database"}, "values": {"anisotropy_constant_MJ_per_m3": 3.12, "anisotropy_energy_meV_per_magnetic_atom": 0.82, "easy_axis": "[1 −1 0]", "hard_axis": "c", "direction_is_clear_of_the_k_point_error": true, "orbital_moments_μB": {"spins along [1 −1 0]": {"Cr": 0.095, "Pt": 0.005}, "spins along [110]": {"Cr": 0.088, "Pt": 0.018}}}, "ground_state": {"method": "r²SCAN", "program": "dft", "energy_above_hull_meV_per_atom": 77, "magnetic_order": "antiferromagnetic"}, "notes_on_the_results": {"notes": ["Spin–orbit coupling is added to the collinear state by second variation. In r²SCAN the spin moments within atomic spheres are Cr ±2.43 μB.", "The easiest direction is [1 −1 0]. Spins along [110] cost 0.82 meV per magnetic atom more, and along c, the hardest, 4.01. The barrier between the first two is K = 3.12 MJ/m³, to within about 0.21 from the k-points and how they are summed. The order has less symmetry than the crystal, and this is for the domain whose spins are reversed by the shortest step along [1 −1 1] and kept by that along [111].", "In meV per magnetic atom, the energy along [110] less that along [1 −1 0] is made of +0.93 from spin–orbit coupling in second variation with smearing, −0.11 from removing the smearing and +0.00 from the dipolar fields between the atoms (without a sample's shape). Half the change in each element's spin–orbit energy is Cr −0.03, Ir +0.65, Pt +0.16. That splits what two elements cause together equally between them, and would add up to the first part if second order were exact.", "Orbital moments are means over a site's atoms, projected on orthogonalised (Löwdin) atomic orbitals, in second variation, and positive where parallel to the atom's spin.", "The dipolar part is summed over the spin density of the run without spin–orbit coupling. It leaves out each atom's field on itself, taking an atom to be all the points that lie nearest to it.", "In its projected form, r²SCAN sees the spin density only along the direction that is being tested, so a tilt of the spins away from that direction has no exchange field.", "The finest k-mesh has 16,200 points. The directions' energies are summed on it by tetrahedra, which have no smearing but converge more slowly with the k-mesh. The density, the spin and orbital moments and the elements' shares have a Gaussian smearing of 0.1 eV. The PAW data and the cutoff, of 627 eV, are the defaults of the DFT code."]}, "run_times": {"this_property": ["r²SCAN single point (6 atoms, 600 k-points, spin-polarised): 77 s on 4 vCPUs (Intel Xeon).", "NumPy and SciPy, dipolar sum over the spin density: 7 s on 4 vCPUs (Intel Xeon).", "r²SCAN single point with force-theorem magnetic anisotropy, continued from the converged state, 2 runs (6 atoms, 600 k-points, spin-polarised): 17 min (4,800-point k-mesh for the non-self-consistent bands) and 40 min (16,200-point k-mesh for the non-self-consistent bands) on 4 vCPUs (Intel Xeon).", "Together these used 3.9 vCPU-hours."]}}